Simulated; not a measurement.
{"formula": "Ca2ZnPtO6", "space_group": "P2_1/c", "property": "orbital make-up of the electronic states", "method": {"name": "r²SCAN, with Löwdin's projections of the states", "program": "our DFT code", "known_error": "In our tests on 61 crystals, our DFT code and VASP agreed within 0.05 eV on a centre and 1 point on a share nine times in ten, but another choice of orbitals often changes a share by 10 to 60% of itself, and typically moves a centre by 0.1 eV, or by 0.3 for an early metal's d and 0.7 for a metal's p."}, "notes": ["Our DFT code projects the states on free atoms' orbitals, made orthogonal by Löwdin's method, and our own script averages over energy, so counts and shares are approximate.", "A shell's centre is the mean energy of the middle 80% of its filled states, over all its element's atoms, and its marks are the means around their 10% and 90% points. Its count includes its share of the bonds, so a formally empty shell has one too.", "What a shell has below the lowest energy that is counted, as in the 2s bands of N, O and F, is left out, so its count can be short.", "In our tests against measurement (in arXiv:1505.05245 and arXiv:2007.11150), r²SCAN put the d states of Zn and Cd 1.6 to 3.2 eV too high.", "Energies are from the Fermi level, and states are counted down to −12 eV, or −17 for Zn 3d. A shell may have gaps between its marks, so its centre is a mean and needn't be a level. Weight in a distant band can pull a mark far out, and the centre too.", "Densities of states are of both spins, and are converged to about 5%, except beside narrow peaks and in dips. Those at the Fermi level are averaged over about 0.1 eV, so beside a steep edge they take in its tail.", "The rest of the states lies in shells that aren't named, such as most elements' outer s, or in no orbital, as between the atoms. Most metals' empty p shells aren't projected on, so their neighbours' counts and shares take in part of that weight.", "The empty d shell of Ca is projected on for the shares, and not for the counts.", "The d shell of Ca is wide enough to take in part of the neighbours' states, so its weight at the Fermi level can be too high.", "These states are calculated without spin–orbit coupling, which would split Pt 5d.", "The remaining notes are on the crystal's structure and ground state.", "Without a U, r²SCAN can turn an insulating oxide or halide with moments into a metal.", "The magnetic orders were compared without spin–orbit coupling, which is strong on Pt, and can change which is lowest.", "r²SCAN can give a metal moments that are too large, or that the real one lacks, and can choose the wrong order."], "caution": "The crystal's structure or ground state is in some doubt; see the notes after the results.", "structure": {"cell": {"a": 5.393, "b": 5.614, "c": 9.351, "beta": 125.09}, "sites": [["Ca", "4e", 0.233, 0.0631, 0.7482], ["Zn", "2a", 0, 0, 0], ["Pt", "2d", 0.5, 0, 0.5], ["O", "4e", 0.1554, 0.1922, 0.4512], ["O", "4e", 0.2603, 0.7094, 0.4469], ["O", "4e", 0.354, 0.0313, 0.2547]], "relaxed_in": "r²SCAN", "starting_structure": "a calculated one from the Alexandria database"}, "values": {"filled_shells": {"Zn 3d": {"electrons_per_atom": 9.9, "centre_eV": -4.86, "lower_mark_eV": -6.0, "upper_mark_eV": -2.6}, "Pt 5d": {"electrons_per_atom": 7.1, "centre_eV": -5.07, "lower_mark_eV": -6.9, "upper_mark_eV": -0.6}, "O 2p": {"electrons_per_atom": 5.1, "centre_eV": -2.65, "lower_mark_eV": -6.1, "upper_mark_eV": -0.7}}, "states_at_the_fermi_level_per_eV_per_atom": 0.42, "mean_states_per_eV_per_atom_in_ranges_from_the_fermi_level": {"−1.5 to 0 eV": 0.78, "−0.3 to 0 eV": 0.48, "0 to 0.3 eV": 0.43, "0 to 1.5 eV": 0.13}, "shares_at_the_fermi_level_percent": {"O 2p": 60, "Pt 5d": 31, "Ca 3d": 3, "Zn 3d": 2, "the rest": 4}, "states_at_the_fermi_level_per_eV_per_atom_of_its_element": {"Ca 3d": 0.055, "Zn 3d": 0.082, "Pt 5d": 1.33, "O 2p": 0.43}}, "ground_state": {"method": "r²SCAN", "program": "our DFT code", "energy_above_hull_meV_per_atom": 78, "magnetic_order": "ferromagnetic"}, "notes_on_the_results": {"notes": ["Within 1.5 eV of the Fermi level the density of states, per eV and atom and averaged over about 0.1 eV, is highest (1.15) at the lower end of that range. Within 1.5 eV of the Fermi level it is lowest (0.000) at the upper end of that range.", "The remaining notes are on the crystal's structure and ground state.", "By the formula's charges, its Pt has four 5d electrons, and in an octahedron spin–orbit coupling usually leaves such an ion with no moment (J = 0). So the real crystal may well have no moments on Pt, and no order of them. In our tests K₂OsBr₆ and Ba₂YIrO₆ kept their moments even with the coupling, though both are really non-magnetic (Warzanowski et al., doi:10.1103/PhysRevB.108.125120, 2023; and Hammerath et al., arXiv:1707.06027, 2017).", "Spin–orbit coupling takes the ground state's largest spin moment from 0.56 to 0.37 μB."]}, "run_times": {"this_property": ["Our DFT code, r²SCAN single point with density of states, 2 runs (20 atoms, 245 k-points, 1,296-point k-mesh for the density of states, spin-polarised): 1.8 to 2.0 min each on 16 vCPUs (AMD EPYC).", "Of these, the runs added for the analysis of the shells (methods run: r²SCAN) used 32 vCPU-minutes.", "Of these, the runs added for the analysis of the Fermi level (methods run: r²SCAN) used 29 vCPU-minutes.", "A calculation may also rest on runs that weren't added for it."]}}